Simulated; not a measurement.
{"formula": "Ba5Ta4O15", "space_group": "P-3m1", "property": "the electronic and static permittivities, Born charges and optical vibrations at Γ", "method": {"name": "the dielectric response, starting from the crystal as relaxed in r²SCANh", "program": "our DFT code", "run_in": "r²SCANh", "by_quantity": ["birefringence: r²SCANh, of the electrons alone, at long wavelengths; in size", "refractive index: r²SCANh, of the electrons alone, at long wavelengths"], "in_general": "Perturbation theory gives the electronic permittivity and, except in most magnets, the Born charges. Where it can't take the ground state's functional, another stands in. Harmonic vibrations give the ions' part. Against measurements, r²SCAN's electronic permittivity was typically 5% off (HSE06's 2%), at worst 31% high or 66% low, and the top frequency 3%. Across 120 crystals, r²SCAN's static permittivity was typically 4% off below 20, and 21% above. Our DFT code gives the electrons' response and force constants. A repeat uses VASP. Our own scripts take slopes where runs give only forces or Berry phases, impose symmetry and sum rules, find the modes, and apply Gonze and Lee's formulas.", "caveats": ["Our DFT code calculated the response to a field and the vibrations at Γ by perturbation theory in r²SCANh, for the relaxed crystal. The force constants come from a coarser k-mesh than usual, and are corrected by the change that r²SCAN shows between the two. The field's k-mesh was a little too coarse. So the response is corrected by two thirds of the change that r²SCAN shows from that mesh to a converged one, since HSE06's electronic permittivity changed by about that share in our tests.", "Those differ slightly, which adds to the error of any difference between the runs, and can by itself fail a check."]}, "values": {"electronic_permittivity": 4.21, "static_permittivity": 37.4, "refractive_index": 2.052, "birefringence": 0.105, "lowest_optical_vibration_at_Γ_in_cm⁻¹": 67, "highest_vibration_at_Γ_without_the_longitudinal_shift_in_cm⁻¹": 878, "highest_vibration_at_Γ_with_the_longitudinal_shift_in_cm⁻¹": 882}, "structure": {"cell": {"a": 5.788, "c": 11.83}, "sites": [["Ba", "1a", 0, 0, 0], ["Ba", "2d", "1/3", "2/3", 0.2113], ["Ba", "2d", "1/3", "2/3", 0.5676], ["Ta", "2c", 0, 0, 0.3135], ["Ta", "2d", "1/3", "2/3", 0.8962], ["O", "3e", 0.5, 0, 0], ["O", "6i", 0.1632, 0.8368, 0.3856], ["O", "6i", 0.169, 0.831, 0.8095]], "relaxed_in": "r²SCANh", "starting_structure": "a measured one from the Crystallography Open Database"}, "notes_on_the_results": {"notes": ["Our DFT code calculated the response to a field and the vibrations at Γ by perturbation theory in r²SCANh, for the relaxed crystal. The force constants come from a coarser k-mesh than usual, and are corrected by the change that r²SCAN shows between the two. The field's k-mesh was a little too coarse. So the response is corrected by two thirds of the change that r²SCAN shows from that mesh to a converged one, since HSE06's electronic permittivity changed by about that share in our tests. Uncorrected, its mean is 4.18.", "Electronic permittivity ε∞, with the ions held: 4.36 in the plane of a and b and 3.93 along c, with a mean of 4.21. Well below the gap and above the vibrations, the mean gives a refractive index of 2.052, and the birefringence is 0.105, with the lower index for a field along c.", "Born charges in e, as means over directions, with their range over an element's sites: Ba +2.64 to +3.05, Ta +5.75 to +6.96, O −2.91 to −2.40.", "Static permittivity, with the ions free and the cell held: 47.0 in the plane of a and b and 18.2 along c, with a mean of 37.4. Of the 33.2 that the ions add to the mean, 10.6 comes from the vibration at 186 cm⁻¹ (kinetic energy 52% O and 45% Ta), 7.14 from that at 138 cm⁻¹ (60% Ba, 27% O and 13% Ta) and 6.75 from that at 67 cm⁻¹ (74% Ba and 17% Ta). The polar vibrations' mean frequency, weighted by what each adds and taken over inverse squares, is 114 cm⁻¹.", "Optical vibrations at Γ, without the longitudinal shift, run from 67 to 878 cm⁻¹, and number 69. The lowest one's kinetic energy is 74% Ba and 17% Ta, and the highest one's 98% O. With the field that a long polar wave brings, the highest frequency in any direction is 882 cm⁻¹."]}, "run_times": {"this_calculation": ["Our DFT code, r²SCANh DFPT Γ-point phonons with their ground state (24 atoms, 18 k-points): 17 min on 32 vCPUs (AMD EPYC).", "Our DFT code, r²SCAN DFPT Γ-point phonons with their ground state, 2 runs (24 atoms): 21 s (18 k-points) and 30 s (36 k-points) on 16 vCPUs (AMD EPYC).", "Our DFT code, r²SCANh single point (24 atoms, 9 k-points): 10 s on 16 vCPUs (AMD EPYC).", "Our DFT code, r²SCANh DFPT permittivity and Born charges with their ground state (24 atoms, 9 k-points): 1.7 min on 16 vCPUs (AMD EPYC).", "Our DFT code, r²SCAN DFPT permittivity and Born charges with their ground state (24 atoms, 9 k-points): 52 s on 4 vCPUs (AMD EPYC).", "Our DFT code, r²SCAN DFPT permittivity and Born charges with their ground state (24 atoms, 36 k-points, further k-points of its own for the field's response): 63 s on 4 vCPUs (Intel Xeon Platinum 8488C).", "Together these used 9.7 vCPU-hours."]}}